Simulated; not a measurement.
{"formula": "AgGa5Se8", "space_group": "C2", "property": "relaxed structure and formation energy", "method": {"name": "r²SCAN", "program": "dft", "known_error": "On compounds other than oxides and halides in our tests, it missed measured formation enthalpies by 0.06 eV per atom and volumes by 1.6% on average. Its competing phases and elements may have used any of our builds. Put on one zero, their energies agreed within 0.13 meV per atom in nine of ten, but about one magnetic run in fifty ended in another state."}, "notes": ["A learned potential took the relaxation's first steps, and DFT finished it. No distortion of lower symmetry was looked for, except any that an order of spins or orbitals brings, so the crystal may be unstable against one.", "The hull is built from a list of measured and predicted phases of these elements, in the same method. Most of those were relaxed by a learned potential and then loosely by DFT, which in a few left the potential's cell as it was.", "In our tests the cohesive energies of 22 transition metals missed by 0.4 eV per atom on average, and a compound carries its elements' errors in proportion.", "A label such as Ga1 counts that element's sites, in the structure's order.", "The formation energy is relative to fcc Ag, α-Ga and trigonal Se.", "r²SCAN puts Cu's and Ag's filled d levels too high, so such a compound's gap is typically 0.6 to 1.1 eV too narrow, and can close."], "values": {"formation_energy_eV_per_atom": -0.651, "energy_above_hull_meV_per_atom": 6, "cohesive_energy_eV_per_atom": 3.31, "band_gap_eV": 0.72, "gap_is_direct": true, "least_direct_gap_eV": 0.72, "density_g_per_cm3": 5.18, "volume_Å3_per_atom": 24.94, "magnetic_order": "none", "dimensions_of_bonding": 3, "is_polar": true, "nearest_neighbours_Å": {"Ga–Se": 2.36, "Ag–Se": 2.59}, "neighbours": {"Ag": "4 Se (2 at 2.59 and 2 at 2.60 Å) [AgSe₄ tetrahedron, angles 103 to 114°]", "Ga1 and Ga3": "4 Se at 2.38 to 2.53 Å [GaSe₄ tetrahedron, angles 103 to 113°]", "Ga2 and Ga4": "4 Se at 2.36 to 2.50 Å [GaSe₄ tetrahedron, angles 102 to 117°]", "Se1 and Se3": "3 Ga at 2.46 to 2.53 Å", "Se2 and Se4": "2 Ga at 2.36 to 2.38 Å and 1 Ag at 2.59 to 2.60 Å"}, "shortest_distances_of_other_pairs_Å": {"Ga–Ga": 3.75, "Ag–Ga": 3.83}, "lowest_mixture_of_other_formulas": [{"formula": "Ga2Se3", "space_group": "Cc", "share_of_atoms": 0.714, "formation_energy_eV_per_atom": -0.704, "structure_is_from": "the Materials Project"}, {"formula": "AgGaSe2", "space_group": "I-42d", "share_of_atoms": 0.286, "formation_energy_eV_per_atom": -0.542, "structure_is_from": "the Materials Project"}], "energy_above_that_mixture_meV_per_atom": 6}, "structure": {"cell": {"a": 7.946, "b": 11, "c": 7.99, "beta": 90.55}, "sites": [["Ag", "2a", 0, 0, 0], ["Ga", "2a", 0, 0.4788, 0], ["Ga", "2b", 0, 0.0108, 0.5], ["Ga", "2b", 0, 0.4932, 0.5], ["Ga", "4c", 0.2356, 0.2445, 0.2505], ["Se", "4c", -0.0001, 0.6218, 0.248], ["Se", "4c", 0.0224, 0.1374, 0.7376], ["Se", "4c", 0.2432, 0.8689, 0.4907], ["Se", "4c", 0.2433, 0.3534, 0.9927]], "relaxed_in": "r²SCAN", "before_relaxation": {"source": "a guess, made by putting other elements into another crystal's structure, and relaxing or resizing it with learned potentials", "space_group": "C2", "cell": {"a": 7.944, "b": 11.036, "c": 7.978, "beta": 90.49}, "sites": [["Ag", "2a", 0, 0, 0], ["Ga", "2a", 0, 0.4794, 0], ["Ga", "2b", 0, 0.012, 0.5], ["Ga", "2b", 0, 0.4942, 0.5], ["Ga", "4c", 0.2366, 0.2455, 0.2488], ["Se", "4c", 0.0015, 0.6226, 0.248], ["Se", "4c", 0.0218, 0.1385, 0.738], ["Se", "4c", 0.2429, 0.8699, 0.4922], ["Se", "4c", 0.2435, 0.3539, 0.9902]]}}, "notes_on_the_results": {"notes": ["Through its 4 Se, Ag shares corners with 8 Ga. Through their 4 Se, Ga1, Ga2 and Ga4 each share corners with 2 Ag and 6 Ga (Ga–Se–Ga 103 to 112°). Through its 4 Se, Ga3 shares corners with 8 Ga (Ga–Se–Ga 103 to 107°).", "Another structure of this formula, one built by analogy with a form of AgIn₅Se₈, in space group P-42m, is level with the crystal, and has nearly the same volume.", "The relaxed crystal is itself among the listed phases, one built by analogy with a form of AgIn₅Se₈.", "No moments survive from a start with parallel spins.", "The band gap is direct, at Γ."]}, "run_times": {"relaxation_and_ground_state": ["The learned potential PET-MAD, first guess at the structure, which DFT may not use (14 atoms): 13 s on 4 vCPUs (AMD EPYC).", "r²SCAN single point (14 atoms, 30 k-points, spin-polarised): 30 s on 4 vCPUs (AMD EPYC).", "r²SCAN single point (14 atoms, 128 k-points): 15 s on 16 vCPUs (AMD EPYC).", "r²SCAN relaxation (14 atoms, 60 k-points, 6 steps): 22 s on 16 vCPUs (AMD EPYC).", "r²SCAN single point with band energies (14 atoms, 60 k-points, bands at 135 k-points): 33 s on 16 vCPUs (AMD EPYC).", "r²SCAN single point with band energies (14 atoms, 60 k-points, bands at 5 k-points): 25 s on 4 vCPUs (AMD EPYC).", "Together these used 23 vCPU-minutes."]}}